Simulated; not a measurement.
{"formula": "K5ThF9", "space_group": "Cmc2_1", "property": "Pockels effect", "method": {"name": "r²SCAN perturbation theory for χ⁽²⁾, the Raman tensors, the Born charges and the vibrations at Γ, in a clamped cell at 0 K and at low optical frequency", "program": "The DFT code, with our own scripts for combining those by Veithen, Gonze and Ghosez's formula", "known_error": "In our tests on ten bulk crystals with gaps over 1.5 eV in r²SCAN, a main entry was typically 16% from the measured one and 0.6 to 1.3 times it, but three or four times off against films of AlN and GaN, and other entries were rougher."}, "notes": ["r is in Voigt's notation, with x, y and z along a, b and c. Symmetry gives the entries that aren't listed, and all change sign in the inverted crystal.", "Each largest value is over all polarisations of the light and directions of the field. The field's sense, which isn't given, is the one that makes r positive, and its parts' signs follow that.", "A field E changes the refractive index n by −n³rE/2.", "The tests that give the known error had no compound of Th.", "The values leave out spin–orbit coupling.", "The remaining notes are on the crystal's structure and ground state.", "The gap of a halide in r²SCAN is typically 25 to 35% too narrow, by our tests."], "structure": {"cell": {"a": 7.865, "b": 12.745, "c": 10.553}, "sites": [["K", "4a", 0, 0.0779, 0], ["K", "8b", 0.2406, 0.1398, 0.3432], ["K", "8b", 0.2487, 0.3979, 0.1895], ["Th", "4a", 0, 0.338, 0.5421], ["F", "4a", 0, 0.0204, 0.2503], ["F", "4a", 0, 0.1495, 0.5143], ["F", "4a", 0, 0.2503, 0.7439], ["F", "4a", 0, 0.3021, 0.3279], ["F", "4a", 0, 0.4576, 0.7064], ["F", "8b", 0.1833, 0.4713, 0.4739], ["F", "8b", 0.2246, 0.2222, 0.0609]], "relaxed_in": "r²SCAN", "starting_structure": "a measured one from the Crystallography Open Database"}, "values": {"largest_r_pm_per_V": 0.49, "largest_n3r_pm_per_V": 1.43, "largest_n3r_over_the_permittivity_along_the_field_pm_per_V": 0.12, "of_the_largest_r": {"light_polarised": "along c", "field": "along c", "electrons_part_pm_per_V": 0.11, "ions_part_pm_per_V": 0.38, "clamped_permittivity_along_the_field": 11.9, "vibrations_that_give_most": [{"frequency_cm-1": 77, "part_pm_per_V": -0.32, "kinetic_energy": "65% on F and 31% on K"}, {"frequency_cm-1": 43, "part_pm_per_V": 0.32, "kinetic_energy": "48% on Th, 34% on F and 18% on K"}, {"frequency_cm-1": 65, "part_pm_per_V": -0.21, "kinetic_energy": "53% on K, 36% on F and 10% on Th"}]}, "of_the_largest_n3r_over_the_permittivity": {"light_polarised": "at θ = 15° from z and φ = 90° from x", "field": "at θ = 40° from z and φ = −90° from x", "refractive_index": 1.429, "r_pm_per_V": 0.41, "electrons_part_pm_per_V": 0.09, "ions_part_pm_per_V": 0.32, "clamped_permittivity_along_the_field": 9.81, "vibrations_that_give_most": [{"frequency_cm-1": 43, "part_pm_per_V": 0.24, "kinetic_energy": "48% on Th, 34% on F and 18% on K"}, {"frequency_cm-1": 77, "part_pm_per_V": -0.2, "kinetic_energy": "65% on F and 31% on K"}]}, "r_pm_per_V": {"r33": -0.49, "r13": 0.45, "r42": 0.19, "r23": 0.05, "r51": 0.01}, "electrons_parts_pm_per_V": {"r33": -0.11, "r13": 0.06, "r42": 0.04, "r23": 0.04, "r51": 0.06}, "ions_parts_pm_per_V": {"r33": -0.38, "r13": 0.39, "r42": 0.15, "r23": 0.01, "r51": -0.05}, "refractive_indices_for_light_polarised": {"along a": 1.436, "along b": 1.442, "along c": 1.428}}, "measured": ["Measured on K5ThF9 (phase not stated): refractive index 1.403 (at 589 nm, middle principal value).", "Measured on K5ThF9 (phase not stated): refractive index 1.397 (at 589 nm, least principal value)."], "ground_state": {"method": "r²SCAN", "program": "dft", "energy_above_hull_meV_per_atom": 3, "magnetic_order": "none"}, "notes_on_the_results": {"notes": ["The electrons' response keeps r²SCAN's own gap, which is about 6.9 eV on its k-mesh, though a mesh can miss the band edges. The cell is clamped, as above its acoustic resonances, so the part that a piezoelectric strain adds is left out.", "An assumed error of 0.06 eV/Å² in the force constants could change the largest r by about 0.16 pm/V.", "The product n³r is largest for about the same light and field as r.", "An assumed error of 0.06 eV/Å² in the force constants could change the r in the largest n³r over the permittivity by about 0.13 pm/V."]}, "run_times": {"this_property": ["r²SCAN DFPT Raman tensors and χ⁽²⁾ with their ground state (30 atoms, 18 k-points, further k-points of its own for the field's response): 28 s on 16 vCPUs (AMD EPYC).", "r²SCAN DFPT Γ-point phonons, permittivity and Born charges with their ground state (30 atoms, 3×3×3 k-mesh, further k-points of its own for the field's response): 7 s on one H100 GPU.", "Together these used 7.5 vCPU-minutes and 7 s of an H100."]}}